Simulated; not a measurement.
{"formula": "Cd3MnCl8", "space_group": "R-3m", "property": "effective masses", "method": {"name": "r²SCAN+U+rVV10 without spin–orbit coupling or phonons, as the bare bands' conductivity masses, averaged over each edge's carriers at 300 K", "program": "The DFT code and BoltzTraP2 26.3.1", "known_error": "We have no test on magnets, whose masses depend strongly on the functional and the U."}, "notes": ["A carrier's mass is the harmonic mean over directions.", "The distance to the next band is the least at one k-point, among the states within 0.1 eV of the edge.", "The masses are averaged over magnetic domains.", "The moments are held in their order, which a real crystal may have lost at 300 K. Another order, even of nearly the same energy, can halve or double a heavy mass.", "These masses can depend strongly on the U, and with the same U two codes differed by a quarter in one of our tests. Real carriers in such a crystal may hop as small polarons, which are left out.", "The remaining notes are on the crystal's structure and ground state.", "In our tests on five chlorides and bromides, the gap in r²SCAN with a U was up to 1.5 eV too narrow.", "r²SCAN+U+rVV10 can choose the wrong magnetic order, or give one to a crystal that really has none."], "structure": {"cell": {"a": 7.6, "c": 17.451}, "sites": [["Cd", "9d", 0.5, 0, 0.5], ["Mn", "3b", 0, 0, 0.5], ["Cl", "6c", 0, 0, 0.249], ["Cl", "18h", 0.162, 0.838, 0.5813]], "relaxed_in": "r²SCAN+U+rVV10 (U = 1.7 eV on Mn)", "starting_structure": "a calculated one from the Alexandria database"}, "values": {"electron_mass_mₑ": 0.41, "electron_masses_by_direction_mₑ": {"in the ab plane": 0.39, "along c": 0.47}, "electron_density_of_states_mass_mₑ": 0.4, "effective_density_of_conduction_states_at_300_K_per_cm3": 6.5e+18, "distance_to_the_next_conduction_band_of_its_spin_eV": 0.57, "hole_mass_mₑ": 2.6, "hole_masses_by_direction_mₑ": {"in the ab plane": 2.5, "along c": 2.6}, "hole_density_of_states_mass_mₑ": 3.4, "effective_density_of_valence_states_at_300_K_per_cm3": 1.6e+20, "distance_to_the_next_valence_band_of_its_spin_eV": 0.11}, "ground_state": {"method": "r²SCAN+U+rVV10", "program": "dft", "energy_above_hull_meV_per_atom": 3, "magnetic_order": "antiferromagnetic"}, "notes_on_the_results": {"notes": ["The magnetic cell is twice as large as the crystal's primitive cell. That folds the bands, so the next band can be the same one, brought from another wavevector.", "The remaining notes are on the crystal's structure and ground state.", "The crystal's relaxation began in space group C2/m with 12 atoms in the primitive cell, and ended within 0.03 Å of the higher symmetry of space group R-3m.", "The spins lie 7.3 Å or more apart and hardly couple, so they would be paramagnetic at all but the lowest temperatures."]}, "run_times": {"this_property": ["r²SCAN+U+rVV10 single point with band energies, 7 runs (24 atoms, 72 k-points, spin-polarised): from 25 s (bands at 1 k-point) to 4.4 min (bands at 262 k-points) on 16 vCPUs, summing to 13 min.", "BoltzTraP2, band interpolation and Boltzmann transport (24 atoms, 6 bands, 652 irreducible k-points): 19 s on 4 vCPUs (AMD EPYC).", "Together these used 3.4 vCPU-hours."]}}